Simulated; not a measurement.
{"formula": "InVO4", "space_group": "C2/m", "property": "vacancy", "of": {"defect": "O vacancy", "site": ["O", "8j", 0.1402, 0.3512, 0.0269], "charge": 0}, "method": {"name": "r²SCAN supercell, relaxed in a fixed cell", "program": "dft", "known_error": "In 25 pure metals the vacancy's energy was 0.3 eV from the measured one on average and up to 1.1 eV off, and O's in twelve oxides 0.8 eV and up to 1.9; no alloy or metallic compound was checked, and of magnetic compounds only two oxides, whose O vacancies were 0.3 and 0.9 eV too high."}, "notes": ["It is in a supercell of 96 atoms that repeats every 10.9 Å.", "In the compound the chemical potential of O is at most its element's, and wherever it is lower, the vacancy costs less by as much.", "Only the neutral defect was calculated, though in a crystal with a gap a charged one may cost less.", "An element's sites are numbered in the order in which the structure lists them.", "The remaining notes are on the crystal's structure and ground state.", "A real form can lie above another if it is made at high pressure or temperature. DFT can also misrank two forms, as r²SCAN puts rutile above anatase, and hcp Co above bcc.", "In our tests on thirteen oxides of pentavalent V, the gap in r²SCAN was from 13% narrower than the measured one to 30% wider, and more often wider."], "values": {"formation_energy_with_its_atom_put_in_its_element_eV": 4.16, "the_same_with_no_atom_moved_eV": 4.97, "element_as": "O₂ molecules", "change_of_net_moment_muB": 0.0}, "structure": {"cell": {"a": 10.305, "b": 9.43, "c": 7.059, "beta": 104.82}, "sites": [["In", "4g", 0, 0.1875, 0], ["In", "4i", 0.2111, 0, 0.3684], ["V", "4h", 0, 0.252, 0.5], ["V", "4i", 0.2732, 0, 0.9051], ["O", "4i", 0.1412, 0, 0.0388], ["O", "4i", 0.2067, 0, 0.6622], ["O", "8j", 0.048, 0.1554, 0.313], ["O", "8j", 0.1324, 0.3498, 0.6078], ["O", "8j", 0.1402, 0.3512, 0.0269]], "relaxed_in": "r²SCAN", "starting_structure": "a calculated one from the Materials Project"}, "ground_state": {"method": "r²SCAN", "program": "dft", "energy_above_hull_meV_per_atom": 24, "magnetic_order": "none"}, "notes_on_the_results": {"notes": ["Of the sites that DFT relaxed, the cheapest is O5.", "Relaxing moves the nearest atom, V, by 0.15 Å inwards. The distances that shorten by 0.4 Å or more, to under 3.6 Å, are 1 In–V from 3.71 to 2.86 Å, 2 In–O from 3.75 to 3.21 Å, 1 In–O from 4.45 to 3.51 Å and 1 O–O from 3.98 to 3.51 Å. One further In atom moves by 0.7 Å.", "The crystal's gap in r²SCAN is 3.35 eV, and the vacancy leaves 2.0 electrons in it, about 0.8 eV above the valence band. Its empty levels lie down to about 0.3 eV under the conduction band.", "A learned potential (PET-OMat) finds the crystal itself ready to distort, which may be its own error, so DFT started from the undistorted crystal. Other minima weren't looked for, and one may be lower. Also relaxed: O2, 0.09 eV higher (its largest move is In's 0.68 Å, its shortest new contact is In–V at 2.86 Å and its highest filled level lies about 0.8 eV above the valence band); O4, 0.23 eV higher (its largest move is In's 0.75 Å, its shortest new contact is In–V at 2.90 Å and its highest filled level lies about 0.8 eV above the valence band); O3, 0.57 eV higher (its largest move is O's 0.40 Å, its shortest new contact is O–V at 2.65 Å and its highest filled level lies about 1.2 eV above the valence band); O1, 1.07 eV higher.", "The remaining notes are on the crystal's structure and ground state.", "The crystal lies 24 meV per atom above another structure of this formula, a measured one (COD 2106117) in space group Cmcm."]}, "run_times": {"this_property": ["The learned potential PET-OMat, relaxations of a supercell with a vacancy (95 atoms, 5 defect positions): 4.6 min on 16 vCPUs (AMD EPYC).", "r²SCAN relaxation in a fixed cell, 6 runs (6 k-points): from 50 s (96 atoms, 6 steps) to 90 s (95 atoms, 10 steps) on 16 vCPUs (AMD EPYC), summing to 6.8 min.", "r²SCAN single point, 15 runs: from 6 s (24 atoms, 72 k-points) to 81 s (96 atoms, 18 k-points) on 16 vCPUs (AMD EPYC), summing to 14 min.", "r²SCAN single point (24 atoms, 24 k-points): 18 s on 4 vCPUs (AMD EPYC).", "Together these used 6.8 vCPU-hours.", "Its runs, timed or not, include those on the perfect crystal, but not any shared ones behind its element's energy."]}}